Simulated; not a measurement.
{"formula": "K2TeOF4", "space_group": "Cmcm", "property": "band gap", "method": {"name": "HSE06, without phonons or spin–orbit coupling, but for the values that name the coupling", "program": "dft"}, "notes": ["HSE06's band edges were sought on its k-mesh, at points where the ground state's bands lie at or near their edges, and where its own levels pointed to a narrower gap. So a place that symmetry doesn't fix is usually taken from those bands, and is only rough.", "The change that spin–orbit coupling makes to the gap is from HSE06 made self-consistent with it.", "Coordinates of k are in the reciprocal axes of the conventional cell."], "structure": {"cell": {"a": 6.257, "b": 13.48, "c": 6.638}, "sites": [["K", "4c", 0, 0.0616, 0.25], ["K", "4c", 0, 0.7463, 0.25], ["Te", "4c", 0, 0.3943, 0.25], ["O", "4c", 0, 0.2612, 0.25], ["F", "16h", 0.2401, 0.3892, 0.0346]], "relaxed_in": "r²SCAN", "starting_structure": "a calculated one from the Materials Project"}, "values": {"band_gap_eV": 6.46, "gap_type": "indirect", "valence_top_at": "near k = (0.5, 0, 0)", "conduction_bottom_at": "near k = (0, 1, 0.2)", "least_direct_gap_eV": 6.58, "least_direct_gap_at": "near k = (0, 1, 0.2)", "band_gap_with_spin_orbit_eV": 6.41, "least_direct_gap_with_spin_orbit_eV": 6.53}, "ground_state": {"method": "r²SCAN", "program": "dft", "energy_above_hull_meV_per_atom": 9, "band_gap_eV": 5.47, "band_gap_with_spin_orbit_eV": 5.41, "magnetic_order": "none"}, "notes_on_the_results": {"on_the_method": {"known_error": "In our tests on 19 crystals other than halides to which it gave over 6 eV, HSE06 missed the measured gap, mostly an edge of absorption, by 0.65 eV on average, and was usually too narrow."}}, "run_times": {"this_property": ["HSE06 single point with band energies, 2 runs (16 atoms, 3×3×3 k-mesh): 15 s (bands at 2 k-points) and 24 s (bands at 9 k-points) on 16 vCPUs (AMD EPYC).", "HSE06+SOC single point with band energies (16 atoms, 3×3×3 k-mesh, bands at 2 k-points): 59 s on 32 vCPUs (AMD EPYC).", "Together these used 42 vCPU-minutes."]}}